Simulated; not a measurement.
{"formula": "C4H32N2O20P4Zn", "space_group": "P-1", "property": "relaxed structure and formation energy", "method": {"name": "r²SCAN+rVV10", "program": "dft", "known_error": "On molecular and organic crystals with hydrogen in our tests, none with a Hubbard U, it put 14 formation energies 0.1 eV per atom below their measured enthalpies, and made volumes 5% too small, on average. Its competing phases and elements may have used any of our builds. Put on one zero, their energies agreed within 0.13 meV per atom in nine of ten, but about one magnetic run in fifty ended in another state."}, "notes": ["The hull is built from a list of measured and predicted phases of these elements, in the same method. Most of those were relaxed by a learned potential and then loosely by DFT, which in a few left the potential's cell as it was.", "The formation energy leaves out zero-point energy, which matters with so much hydrogen, and in our tests those of compounds rich in N–H bonds lay 0.06 to 0.19 eV per atom below their measured enthalpies.", "The cohesive energy is relative to free atoms, and not to free molecules.", "An organic compound can lie far above the hull and still keep, since its bonds change only over high barriers.", "The groups are judged by their atoms' distances, and leave out bonds to metals.", "A label such as H1 counts that element's sites, in the structure's order.", "The formation energy is relative to N₂ molecules, H₂ molecules, hcp Zn, graphite, black P (measured enthalpies usually start from red P or else from white P, which lies higher) and O₂ molecules.", "Our list of phases has no other structure of this formula, so none was compared.", "In a crystal of molecules, the gap in r²SCAN+rVV10 was typically 35 to 45% narrower than by G₀W₀ in our tests."], "values": {"formation_energy_eV_per_atom": -1.105, "energy_above_hull_meV_per_atom": 66, "cohesive_energy_eV_per_atom": 4.09, "band_gap_eV": 5.81, "gap_is_direct": true, "least_direct_gap_eV": 5.81, "density_g_per_cm3": 1.92, "volume_Å3_per_atom": 8.49, "magnetic_order": "none", "covalent_groups_of_non_metals_per_formula_unit": {"C2H8NO6P2": 2, "H2O": 8}, "dimensions_of_bonding": 0, "is_polar": false, "nearest_neighbours_Å": {"H–O": 0.98, "N–H": 1.04, "H–C": 1.09, "N–C": 1.5, "P–O": 1.5, "Zn–O": 2.04}, "neighbours": {"N": "3 H (2 at 1.04 and 1 at 1.05 Å) and 1 C at 1.50 Å", "H1, H12 and H13": "1 C at 1.09 Å", "H2 and H5": "1 O at 1.03 Å, facing 1 O at 1.48 to 1.49 Å (O–H···O 177 to 179°)", "H3, H6, H9 and H10": "1 O at 0.98 Å, facing 1 O at 1.76 to 1.81 Å (O–H···O 157 to 175°)", "H4, H7, H8 and H14": "1 O at 0.98 to 1.00 Å, facing 1 O at 1.64 to 1.73 Å (O–H···O 167 to 172°)", "H11": "1 N at 1.05 Å, facing 1 O at 1.75 Å (N–H···O 169°)", "H15 and H16": "1 N at 1.04 Å, facing 1 O at 1.79 to 1.84 Å (N–H···O 155 to 156°)", "Zn": "6 O (2 at 2.04, 2 at 2.07 and 2 at 2.16 Å) [ZnO₆ octahedron, angles 87 to 93°]", "C1": "1 N at 1.50 Å, 1 C at 1.53 Å (N–C–C 109°) and 2 P at 1.84 and 1.85 Å", "C2": "3 H at 1.09 Å and 1 C at 1.53 Å", "P1 and P2": "3 O at 1.50 to 1.59 Å and 1 C at 1.84 to 1.85 Å", "O1": "1 P at 1.50 Å and 1 Zn at 2.04 Å (P–O–Zn 132°)", "O2": "1 P at 1.50 Å", "O3 and O7": "1 H at 1.03 Å and 1 P at 1.59 Å", "O4 and O10": "2 H at 0.98 to 1.00 Å (105 to 107° apart) and 1 Zn at 2.07 to 2.16 Å", "O5 and O6": "1 H at 1.48 to 1.49 Å (bonded to another atom) and 1 P at 1.51 Å", "O8 and O9": "2 H at 0.98 to 0.99 Å (105 to 108° apart)"}, "lowest_mixture_of_other_formulas": [{"formula": "NH4H2PO4", "space_group": "Fdd2", "share_of_atoms": 0.381, "formation_energy_eV_per_atom": -1.296, "structure_is_from": "the Materials Project"}, {"formula": "Zn(H2PO4)2·2H2O", "space_group": "P2_1/c", "share_of_atoms": 0.333, "formation_energy_eV_per_atom": -1.606, "structure_is_from": "the Materials Project"}, {"formula": "CH4", "space_group": "I-43m", "share_of_atoms": 0.159, "formation_energy_eV_per_atom": -0.258, "structure_is_from": "the Materials Project"}, {"formula": "H2O", "space_group": "R-3", "share_of_atoms": 0.095, "formation_energy_eV_per_atom": -1.067, "structure_is_from": "the Materials Project"}, {"formula": "C", "share_of_atoms": 0.032}], "energy_above_that_mixture_meV_per_atom": 66}, "measured": ["Measured at 173 K: a = 5.671 Å, b = 9.328 Å, c = 10.701 Å, α = 96.44°, β = 90.79° and γ = 102.08° (Dudko et al., Acta Crystallographica E, 2009; COD 2221344). The relaxed volume is 2.7% smaller. In the measured cell, the relaxed fractional coordinates put every atom but H within 0.10 Å of its measured place, and every H within 0.25 Å. A measured place of H is often rough, above all where it was found with X-rays, which hardly see H and put it too near the atom that it is bonded to.", "Measured: volume 8.72 Å³/atom (173 K, diffraction)."], "structure": {"cell": {"a": 5.6, "b": 9.28, "c": 10.592, "alpha": 96.63, "beta": 90.81, "gamma": 101.69}, "sites": [["N", "2i", 0.3929, 0.2887, 0.7226], ["H", "2i", 0.1299, 0.5923, 0.7687], ["H", "2i", 0.1876, 0.4528, 0.4528], ["H", "2i", 0.1686, 0.0162, 0.3484], ["H", "2i", 0.2003, 0.9145, 0.7906], ["H", "2i", 0.2088, 0.4777, 0.0352], ["H", "2i", 0.2327, 0.1904, 0.3842], ["H", "2i", 0.2183, 0.9449, 0.5703], ["H", "2i", 0.3023, 0.131, 0.1767], ["H", "2i", 0.3164, 0.2327, 0.0655], ["H", "2i", 0.3434, 0.8718, 0.9031], ["H", "2i", 0.3386, 0.1736, 0.6999], ["H", "2i", 0.372, 0.5691, 0.6677], ["H", "2i", 0.407, 0.5656, 0.8342], ["H", "2i", 0.4586, 0.9461, 0.6479], ["H", "2i", 0.5088, 0.3284, 0.6529], ["H", "2i", 0.5063, 0.3111, 0.8039], ["Zn", "1a", 0, 0, 0], ["C", "2i", 0.1819, 0.366, 0.736], ["C", "2i", 0.2788, 0.5336, 0.7523], ["P", "2i", 0.0086, 0.6924, 0.4117], ["P", "2i", 0.0218, 0.3072, 0.8786], ["O", "2i", 0.0139, 0.8582, 0.1328], ["O", "2i", 0.0874, 0.8575, 0.4269], ["O", "2i", 0.1805, 0.3501, 0.4817], ["O", "2i", 0.1785, 0.8756, 0.8735], ["O", "2i", 0.2003, 0.6247, 0.106], ["O", "2i", 0.2041, 0.6017, 0.4118], ["O", "2i", 0.2199, 0.3755, 0.9896], ["O", "2i", 0.2717, 0.1086, 0.3273], ["O", "2i", 0.3063, 0.9837, 0.6524], ["O", "2i", 0.3356, 0.1351, 0.0849]], "relaxed_in": "r²SCAN+rVV10", "before_relaxation": {"source": "a measured one from the Crystallography Open Database", "space_group": "P-1", "cell": {"a": 5.671, "b": 9.328, "c": 10.701, "alpha": 96.44, "beta": 90.79, "gamma": 102.08}, "sites": [["N", "2i", 0.3905, 0.2921, 0.724], ["H", "2i", 0.1461, 0.5855, 0.7716], ["H", "2i", 0.182, 0.431, 0.461], ["H", "2i", 0.189, 0.032, 0.352], ["H", "2i", 0.204, 0.913, 0.812], ["H", "2i", 0.206, 0.456, 0.019], ["H", "2i", 0.228, 0.181, 0.382], ["H", "2i", 0.236, 0.948, 0.579], ["H", "2i", 0.3, 0.133, 0.167], ["H", "2i", 0.311, 0.219, 0.071], ["H", "2i", 0.319, 0.871, 0.908], ["H", "2i", 0.349, 0.199, 0.708], ["H", "2i", 0.3557, 0.5644, 0.677], ["H", "2i", 0.3983, 0.5614, 0.8248], ["H", "2i", 0.437, 0.96, 0.643], ["H", "2i", 0.483, 0.33, 0.66], ["H", "2i", 0.485, 0.307, 0.795], ["Zn", "1a", 0, 0, 0], ["C", "2i", 0.1808, 0.3672, 0.7381], ["C", "2i", 0.2791, 0.5348, 0.7544], ["P", "2i", 0.0067, 0.6895, 0.4086], ["P", "2i", 0.0241, 0.3087, 0.8791], ["O", "2i", 0.009, 0.8551, 0.1296], ["O", "2i", 0.0857, 0.853, 0.4241], ["O", "2i", 0.1793, 0.3548, 0.4877], ["O", "2i", 0.1908, 0.8844, 0.8764], ["O", "2i", 0.1966, 0.6259, 0.1079], ["O", "2i", 0.199, 0.6003, 0.407], ["O", "2i", 0.2165, 0.3783, 0.9886], ["O", "2i", 0.2666, 0.1106, 0.3304], ["O", "2i", 0.3107, 0.9849, 0.649], ["O", "2i", 0.3234, 0.1366, 0.0883]]}}, "notes_on_the_results": {"notes": ["DFT reaches this structure both by itself and after a learned potential has taken the relaxation's first steps. No distortion of lower symmetry was looked for, except any that an order of spins or orbitals brings, so the crystal may be unstable against one.", "Through its 6 O, Zn shares corners with 2 P. Through its 3 O, P1 shares no corner. Through its 3 O, P2 shares a corner with 1 Zn. That count leaves out N and C.", "The strongest bonds, judged by their lengths, form separate ZnC₄P₄O₁₆N₂H₂₄ and H₂O groups, and the shortest contact between those is H–O at 1.48 Å. That joins two of one kind of part, and not parts of different kinds. Between atoms other than H it is O–O at 2.51 Å.", "The relaxed crystal is itself among the listed phases, and the Materials Project or the COD lists a sample in its space group.", "No moments survive from a start with parallel spins.", "The band gap is direct, at Γ."]}, "run_times": {"relaxation_and_ground_state": ["The learned potential PET-MAD, first guess at the structure, which DFT may not use (63 atoms): 20 s on 4 vCPUs (Intel Xeon).", "r²SCAN+rVV10 single point, 2 runs (63 atoms, 16 k-points, spin-polarised): 13 to 26 s each on 16 vCPUs.", "r²SCAN+rVV10 relaxation, 4 runs (63 atoms): from 9 s (12 k-points, 5 steps) to 68 s (16 k-points, 10 steps) on 16 vCPUs, summing to 2.2 min.", "r²SCAN+rVV10 single point with band energies, 2 runs (63 atoms, 16 k-points): 13 s (bands at 15 k-points) and 24 s (bands at 80 k-points) on 16 vCPUs.", "Together these used 57 vCPU-minutes."]}}